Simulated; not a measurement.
{"formula": "Cr3(PO4)2", "space_group": "P2_1/c", "property": "Bader charges", "method": {"name": "r²SCAN+U (U = 1 eV on Cr), with Bader's analysis of the density", "program": "our DFT code", "known_error": "In our tests on over 100 crystals, our DFT code's and VASP's mean charges of an element differed by 0.01 e in the median, and by about 0.3 e at most, in perchlorates, where our DFT code's match a calculation with all the electrons."}, "notes": ["A Bader charge is not an oxidation state: in a salt it's usually smaller, and in an alloy it also counts how the atoms share the space.", "Our own script averages the atoms' charges, and gives any maximum of the density on a bond between two like atoms of a non-metal or metalloid to those atoms.", "The remaining notes are on the crystal's structure and ground state.", "In our tests on oxides, the gap in r²SCAN with a U missed measured ones by 0.5 eV on average, and was about as often too wide as too narrow.", "r²SCAN+U can choose the wrong magnetic order, or give one to a crystal that really has none."], "caution": "The crystal's structure or ground state is in some doubt; see the notes after the results.", "values": {"mean_charges_e": {"Cr": 1.54, "P": 3.87, "O": -1.54}, "mean_basin_volumes_Å3": {"Cr": 11.4, "P": 2.8, "O": 14.2}}, "structure": {"cell": {"a": 4.97, "b": 9.514, "c": 8.099, "beta": 126.84}, "sites": [["Cr", "2a", 0, 0, 0], ["Cr", "4e", 0.2042, 0.1217, 0.6505], ["P", "4e", 0.3421, 0.6814, 0.3496], ["O", "4e", 0.0971, 0.5842, 0.1629], ["O", "4e", 0.2171, 0.6696, 0.817], ["O", "4e", 0.3124, 0.1768, 0.1141], ["O", "4e", 0.3835, 0.6154, 0.5397]], "relaxed_in": "r²SCAN+U (U = 1 eV on Cr)", "starting_structure": "a calculated one from the Materials Project"}, "ground_state": {"method": "r²SCAN+U", "program": "our DFT code", "energy_above_hull_meV_per_atom": 41, "magnetic_order": "antiferromagnetic"}, "notes_on_the_results": {"notes": ["The remaining notes are on the crystal's structure and ground state.", "The crystal's relaxation moved far from the starting structure."]}, "run_times": {"this_property": ["Our DFT code, r²SCAN+U single point with Bader charges (52 atoms, 60 k-points, spin-polarised): 2.9 min on 16 vCPUs (AMD EPYC)."]}}